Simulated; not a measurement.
{"formula": "ZnInAlTe4", "space_group": "I-4", "property": "random alloy", "of": {"alloy": "Zn(In1-xAlx)2Te4", "x": 0.5}, "method": {"name": "r²SCAN+rVV10 on a special quasirandom cell of 84 atoms, at 0 K and without the entropy of mixing; the gap is HSE06's without spin–orbit coupling, self-consistent on one k-point, plus what a dense mesh adds in the end members, and with degenerate band edges averaged", "program": "The DFT code, and icet 4.0 for the arrangement", "known_error": "In our tests on 150 semiconductors to which it gave 1 to 4 eV, HSE06 missed the measured gap by 0.3 eV on average, and was up to about 1 eV too narrow in ionic ones; in 15 alloys, mostly of tetrahedral semiconductors, its bowing was 0.2 eV off on average."}, "notes": ["The gap with spin–orbit coupling is HSE06's, less the 0.26 eV that the coupling takes from the end members' gaps in r²SCAN+rVV10, in proportion.", "The distances are means over each shared site's 4 nearest atoms.", "In is spread evenly over 2 kinds of site, though real atoms may prefer one.", "The formation energy is relative to hcp Zn, fcc In, fcc Al and trigonal Te.", "Coordinates of k are in the reciprocal axes of the conventional cell."], "caution": "Some of these results are doubtful; see the notes after them.", "values": {"band_gap_eV": 2.09, "band_gap_with_spin_orbit_eV": 1.83, "gap_type": null, "valence_top_at": "Γ", "conduction_bottom_at": "zone-boundary point k = (0, 0, 1)", "least_direct_gap_eV": 2.11, "gaps_to_the_conduction_edge_at_other_points_eV": {"zone-boundary point k = (0.5, 0.5, 0)": 2.13}, "bowing_at_this_x_eV": 0.46, "end_members_gaps_in_this_structure_eV": {"ZnIn2Te4": 1.73, "ZnAl2Te4": 2.45}, "mixing_energy_meV_per_atom": 2.5, "interaction_parameter_eV_per_shared_site": 0.034, "formation_energy_eV_per_atom": -0.51, "density_g_per_cm3": 5.34, "volume_Å3_per_atom": 31.9, "volume_above_vegards_law_percent": 0.0, "mean_nearest_neighbour_distances_Å": {"In–Te": 2.8, "Al–Te": 2.64}}, "structure": {"cell": {"a": 6.072, "c": 12.11}, "sites": [["Zn", "2a", 0, 0, 0], [{"In": 0.5, "Al": 0.5}, "2b", 0, 0, 0.5], [{"In": 0.5, "Al": 0.5}, "2c", 0, 0.5, 0.25], ["Te", "8g", 0.2256, 0.265, 0.8676]], "relaxed_in": "r²SCAN+rVV10", "starting_structure": "one between the relaxed ZnIn2Te4 and ZnAl2Te4, both begun in the structure of ZnIn2Te4, which is a calculated one from the Materials Project"}, "ground_state": {"method": "r²SCAN+rVV10", "program": "dft", "energy_above_hull_meV_per_atom": 2}, "notes_on_the_results": {"notes": ["The direct and indirect gaps are too close to tell which is the smaller.", "The bowing is of the gap from Γ to zone-boundary point k = (0, 0, 1), which is 1.97 eV in ZnIn2Te4 and 2.45 in ZnAl2Te4.", "The structure is the supercell's average, in ZnIn2Te4's symmetry, and the atoms lie up to 0.17 Å from its sites. A learned potential took the relaxation's first steps, and DFT finished it.", "Another structure of this formula, one from OQMD in space group I-4, lies 1 meV per atom below the crystal, which counts as a tie, and has nearly the same volume."]}, "run_times": {"this_property": ["r²SCAN+rVV10 single point, 3 runs (7 atoms): from 5 s (32 k-points) to 29 s (36 k-points, spin-polarised) on 4 vCPUs, summing to 58 s.", "r²SCAN+rVV10 relaxation (7 atoms, 36 k-points, 5 steps): 15 s on 4 vCPUs (Intel Xeon 6975P-C).", "r²SCAN+rVV10 single point with band energies, 2 runs (7 atoms, 36 k-points): 7 s (bands at 18 k-points) and 12 s (bands at 62 k-points) on 4 vCPUs.", "r²SCAN+rVV10+SOC single point with band energies, 2 runs (7 atoms, 32 k-points): 29 s (with a search for the band edges over many further k-points) and 34 s (bands at 8 k-points) on 4 vCPUs (Intel Xeon).", "The learned potential PET-MAD, first guess at the structure, which DFT may not use (7 atoms): 20 s on 4 vCPUs (AMD EPYC).", "r²SCAN+rVV10 single point, 5 runs (7 atoms): from 13 s (200 k-points) to 31 s (96 k-points) on 4 vCPUs (Intel Xeon), summing to 1.7 min.", "r²SCAN+rVV10 relaxation, 2 runs (7 atoms, 5 steps): 14 s (4×4×4 k-mesh) and 18 s (32 k-points) on 4 vCPUs (Intel Xeon).", "r²SCAN+rVV10 relaxation (84 atoms, 2×2×2 k-mesh, 4 steps): 2.5 min on 16 vCPUs (Intel Xeon).", "r²SCAN+rVV10 single point with band energies, 4 runs (7 atoms): from 12 s (12 k-points, bands at 3 k-points) to 18 s (4×4×4 k-mesh, bands at 62 k-points) on 4 vCPUs (Intel Xeon), summing to 57 s.", "r²SCAN+rVV10 single point with band energies (84 atoms, 1 k-point, bands at 4 k-points): 31 s on 16 vCPUs (Intel Xeon).", "The learned potential PET-MAD, relaxations of the shaken end members, with the choice of their supercell (84 atoms): 32 s on 4 vCPUs (Intel Xeon).", "HSE06 single point with band energies, 4 runs (7 atoms, bands at 3 k-points): from 27 s to 41 s (both of those: 12 k-points) on 16 vCPUs (Intel Xeon), summing to 2.4 min.", "icet and the learned potential PET-MAD, search for a special quasirandom structure, and its relaxation to start DFT from (84 atoms): 26 s on 4 vCPUs (AMD EPYC).", "r²SCAN+rVV10+SOC single point with band energies, 2 runs (7 atoms, 12 k-points, bands at 3 k-points): 28 to 36 s each on 4 vCPUs (Intel Xeon).", "HSE06 single point with unfolded bands (84 atoms, 1 k-point, bands at 3 k-points): 39 min on 32 vCPUs (Intel Xeon).", "Together these used 23 vCPU-hours.", "Of these, the runs added for a random alloy's supercell (methods run: r²SCAN+rVV10, a learned potential, HSE06, r²SCAN+rVV10+SOC) used 23 vCPU-hours.", "A calculation may also rest on runs that weren't added for it.", "Its runs, timed or not, include those on its pure end members."]}}